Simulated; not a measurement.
{"formula": "BaCaFe4O8", "space_group": "P-31m", "property": "magnetic ordering temperature, exchange couplings and magnons", "method": {"name": "r²SCAN linear response, with a classical Monte Carlo", "program": "The DFT code and UppASD 6.0.2", "known_error": "On insulators it came within a fifth of the measured ordering temperature for 10 of 16 in our first test, but within a quarter for only 3 of 11 in a second, where it gave 0.5 to 5 times the measured one."}, "notes": ["The spins are turned slightly, with all the electrons free to relax, and the energy is mapped on E = −Σ J e·e over pairs of unit vectors, so a positive J favours parallel spins.", "The magnons are from linear spin-wave theory without anisotropy.", "The response is on a k-mesh of 81 points, with 152 empty bands and a smearing of 0.05 eV.", "The response leaves out the U with which the crystal was relaxed.", "The Curie–Weiss temperature is much rougher than an ordering temperature, and can have the wrong sign where couplings compete.", "A coupling's neighbours are the number of such pairs that an atom of its first site has, on average.", "With the same couplings, quantum spins S would have mean-field and Curie–Weiss temperatures (S + 1)/S times as large as these classical ones.", "For Cr, Mn, Fe and Ni, r²SCAN's couplings are about 1.1 to 1.7 times too strong (judging by Alaei et al., arXiv:2504.15764). Classical spins order too low, which partly hides that in the temperature.", "The remaining notes are on the crystal's structure and ground state.", "In our tests on oxides, the gap in r²SCAN with a U missed measured ones by 0.5 eV on average, and was about as often too wide as too narrow.", "r²SCAN+U can choose the wrong magnetic order, or give one to a crystal that really has none."], "caution": "Some of these results are doubtful; see the notes after them.", "values": {"neel_temperature_K": 700, "mean_field_temperature_K": 1550, "curie_weiss_temperature_K": -1420, "model_keeps_the_order": true, "magnon_bandwidth_meV": 178, "fastest_magnon_speed_km_per_s": 49, "slowest_magnon_speed_km_per_s": 6.1, "mean_spins_with_what_they_induce_μB": {"Fe": 4.57}, "chief_couplings": [{"pair": "Fe–Fe", "distance_Å": 3.13, "neighbours": 3, "spins": "opposed", "J_meV": -81.1}, {"pair": "Fe–Fe", "distance_Å": 3.7, "neighbours": 1, "spins": "opposed", "J_meV": -139.3}, {"pair": "Fe–Fe", "distance_Å": 4.0, "neighbours": 1, "spins": "opposed", "J_meV": -0.38}, {"pair": "Fe–Fe", "distance_Å": 4.84, "neighbours": 3, "spins": "parallel", "J_meV": 2.3}, {"pair": "Fe–Fe", "distance_Å": 5.42, "neighbours": 6, "spins": "parallel", "J_meV": 1.7}]}, "structure": {"cell": {"a": 5.421, "c": 7.695}, "sites": [["Ba", "1a", 0, 0, 0], ["Ca", "1b", 0, 0, 0.5], ["Fe", "4h", "1/3", "2/3", 0.2403], ["O", "2c", "1/3", "2/3", 0], ["O", "6k", 0.3319, 0, 0.3031]], "relaxed_in": "r²SCAN+U (U = 2.5 eV on Fe)", "starting_structure": "a measured one from the Crystallography Open Database"}, "ground_state": {"method": "r²SCAN+U", "program": "dft", "energy_above_hull_meV_per_atom": 0, "magnetic_order": "antiferromagnetic"}, "notes_on_the_results": {"notes": ["In this calculation it is an insulator.", "All of one atom's couplings add up to: Fe +402 meV. In such a sum each counts as positive where it favours this order. The model fades them out between 7 and 14 Å, and each sum is of the faded ones, though the chief couplings are given whole. In the model, parallel spins lie 385 meV per spin above this order, with the structure held.", "In the model this order is stable against every small turn, so no spiral, canting or other order lies lower.", "Its layers or chains are hardly coupled, or their couplings cancel, and a lone layer or chain of such spins never quite orders. So the Monte Carlo's figure is only an estimate: the temperature at which the order spreads across the finite sample that was simulated, or across one of its layers. Whether and where the real crystal orders would depend on its anisotropy and on quantum fluctuations, which are left out."]}, "run_times": {"this_property": ["r²SCAN single point (14 atoms, 81 k-points, spin-polarised, light settings): 7 s on 4 vCPUs (AMD EPYC).", "r²SCAN single point with exchange couplings (14 atoms, 81 k-points, spin-polarised): 2.2 min on 16 vCPUs (AMD EPYC).", "UppASD, classical Heisenberg Monte Carlo temperature scan with the model's ground state and spin waves (4 spins and 450 couplings per cell, supercells of some thousands of spins): 29 s on 16 vCPUs (Intel Xeon).", "Together these used 43 vCPU-minutes."]}}